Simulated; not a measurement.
{"title": "Diffusion of Ge through MoP, by Mo vacancies", "series": ["Ge in conducting borides, oxides and phosphides, on a metal's site", "Guests in MoP, on the Mo site"], "method": "Plane-wave PAW DFT in our DFT code, in a neutral periodic cell of the ideal crystal, of fixed size, at 0 K, with no zero-point energy or spin–orbit coupling. The learned potentials PET-MAD-S 1.6 and PET-OMat-S 1.0 proposed starting structures, and give none of the values. r²SCAN relaxed them with quicker settings: a 2×2×2 k-mesh, a smearing of 0.2 eV, coarser grids, larger cores for a host's late metals, and plane waves that fade out around 390 eV. r²SCAN's energies are single points at those structures, on a 5×5×5 mesh (interpolated from a coarser one) with that cutoff at 450 eV and a search for lower electronic and magnetic states, and are extrapolated from a smearing of 0.1 eV to none. PBEsol, RPBE and optB86b-vdW gave single points on the coarse mesh, with spin only where r²SCAN has moments and with those structures stretched to each one's own lattice, and take r²SCAN's correction for the mesh.", "search": "As the barrier was high, each potential led a search of its own. In the one that is kept, the potential found 21 forms and tried 243 paths between them. Over both, r²SCAN made 68 relaxations, screened the saddles that could matter by single points, and made 63 climbing-image elastic bands, from bent starts. No saddle's vibrations were calculated. The search allows one vacancy, within 5.8 Å of the guest, and at most one host atom on a wrong site, so it leaves out clusters of vacancies. This is diffusion through the perfect lattice, while in a real film grain boundaries are often much faster.", "definitions": "The migration barrier is the highest saddle of the lowest path found on which the guest can travel without end, over the defect's lowest form. The pair has to travel as a whole, so the vacancy must also get round the guest, or leave it and come back. A binding energy is positive where the two attract. The activation energies are the highest saddle over the lone guest on its site, with and without the cost of making the vacancy, and hold at low temperature while few guests are paired. But where a vacancy costs less than the binding energy, most guests on these sites are paired in equilibrium, so the one with equilibrium vacancies counts from the pair, and equals the migration barrier. Clusters aren't allowed for. A guest that prefers another sort of site has to pay that difference too. A removed host atom goes to a reservoir at either of two limits. Each is where the host meets that pure element (body-centred cubic Mo; black P) or, if that comes first, where the other element's vacancies cost nothing. Each method has its own limits, which are named as in r²SCAN. These are outer bounds, which ignore antisites, the host's other compounds and any that the guest would form. A relaxation volume is by how much the defect would swell the crystal at a fixed shape (which the bulk modulus also assumes), and directions are on the conventional cell's three axes.", "known_errors": "Against measurements, the main method's activation energies with equilibrium vacancies, taken at a pure element's chemical potential or midway between the two and not at these records' narrower limits, were 51% off on average (2.25 eV, and at worst 101% too high, for Mo in MoSi₂) for 10 cases in TiC, ZrC, NbC, NiAl, MoSi₂, TiSi₂, CoSi₂ and TiN, and 9 were too high. That misses our mark for the values. The other functionals erred alike. The cell's size and the search's limits explain a part. The rest, which wasn't tested, is probably that real samples are off stoichiometry, and diffuse by clusters of defects or along boundaries. So diffusion in a real film may be many decades faster. The barrier wasn't checked apart from the other terms. In tests, a final mesh 1.6 times as dense moved 9 barriers by 0.01 eV on average (0.4% of their size, and 0.03 eV at most), and 21 vacancies' formation energies by 0.03 eV on average (1.4% of their size, and 0.13 eV at most). Cells of twice the size moved 14 barriers by 0.09 eV on average (3.0% of their size, and 0.39 eV at most), and 12 vacancies' formation energies by 0.07 eV on average (2.3% of their size, and 0.29 eV at most). VASP in our DFT code's place moved 7 barriers by 0.01 eV on average (0.3% of their size, and 0.02 eV at most), and 4 vacancies' formation energies by 0.01 eV on average (0.3% of their size, and 0.02 eV at most). The search can miss a lower path or form. Of 53 routes that a test searched again, twice as hard and with other potentials, 4 ended with a saddle or a resting form over 0.1 eV lower, and 2 with one that much higher, by up to 23% of the barrier. Binding energies are less sure in proportion. The denser mesh moved 7 of them by 0.03 eV on average (9% of their size, and 0.06 eV at most), and the larger cells moved 10 by 0.04 eV (10%, and 0.14 eV at most).", "doubts": ["Some of these results are doubtful; see the notes after them."], "host": {"name": "MoP", "structure": "WC type", "space_group": "P-6m2 (187)", "r²SCAN lattice constants, Å": [3.236, 3.236, 3.181], "r²SCAN bulk modulus, GPa": 233, "supercell": "128 sites, at least 12.73 Å from their images", "formation energy, eV per atom": {"r²SCAN": -0.71, "PBEsol": -0.76, "RPBE": -0.63, "optB86b-vdW": -0.69}, "r²SCAN mean Bader charges, e": {"Mo": 0.81, "P": -0.81}, "r²SCAN chemical potentials, in eV from the pure elements'": {"Mo-rich": {"Mo": 0.0, "P": -1.41}, "P-rich": {"Mo": -1.41, "P": 0.0}}}, "values": {"migration barrier, eV": {"r²SCAN": 3.73, "PBEsol": 3.85, "RPBE": 3.69, "optB86b-vdW": 3.81}, "vacancy's formation energy, eV": {"against pure Mo": {"r²SCAN": 2.31, "PBEsol": 2.41, "RPBE": 2.08, "optB86b-vdW": 2.24}, "Mo-rich": {"r²SCAN": 2.31, "PBEsol": 2.41, "RPBE": 2.08, "optB86b-vdW": 2.24}, "P-rich": {"r²SCAN": 0.9, "PBEsol": 0.88, "RPBE": 0.82, "optB86b-vdW": 0.87}}, "activation energy with equilibrium vacancies, eV": {"Mo-rich": {"r²SCAN": 5.67, "PBEsol": 5.97, "RPBE": 5.46, "optB86b-vdW": 5.76}, "P-rich": {"r²SCAN": 4.25, "PBEsol": 4.44, "RPBE": 4.21, "optB86b-vdW": 4.39}}, "binding energy of the lowest pair, eV": {"r²SCAN": 0.37, "PBEsol": 0.29, "RPBE": 0.3, "optB86b-vdW": 0.29}, "activation energy at a fixed concentration of vacancies, eV": {"r²SCAN": 3.36, "PBEsol": 3.56, "RPBE": 3.39, "optB86b-vdW": 3.52}, "r²SCAN binding energy of a pair 5.6 Å apart, partly with the quicker settings, eV": 0.05, "the path's highest hop that moves the guest": {"in which": "an atom of Mo moves 3.24 Å and the guest moves 2.97 Å", "its top over the lowest pair, eV": {"r²SCAN": 3.73, "PBEsol": 4.03, "RPBE": 3.73, "optB86b-vdW": 3.88}}, "directions": "That barrier is for travel within the (0 0 1) plane or any equivalent. A vacancy that goes further than 5.8 Å from the guest wasn't tried, and might open more directions at that barrier.", "migration barrier in all three dimensions (an upper bound), eV": {"r²SCAN": 4.51, "PBEsol": 4.46, "RPBE": 4.27, "optB86b-vdW": 4.42}, "agreement": "r²SCAN, PBEsol, RPBE and optB86b-vdW put the migration barrier from 3.69 to 3.85 eV, a spread of 4% of r²SCAN's value."}, "rates": {"about": "Each is log₁₀ of a rate in s⁻¹, as ν exp(−E/kT) with that functional's energy. ν is 3.3 THz, the frequency in a sine-shaped well of the limiting hop's r²SCAN height, length and mass. That leaves out the entropy and the number of equivalent hops, which can add two or more decades, and an error of 0.1 eV is 0.75 decades at 400 °C.", "one pair's passages over the highest saddle": {"100 °C": {"r²SCAN": -37.9, "PBEsol": -39.4, "RPBE": -37.3, "optB86b-vdW": -39.0}, "400 °C": {"r²SCAN": -15.4, "PBEsol": -16.3, "RPBE": -15.1, "optB86b-vdW": -16.0}, "800 °C": {"r²SCAN": -5.0, "PBEsol": -5.5, "RPBE": -4.8, "optB86b-vdW": -5.4}}}, "the lowest form, in r²SCAN": {"form": "The guest lies off the sites, 1.68 Å from the nearest. Empty sites: Mo (1.7 Å from the guest), Mo (1.7 Å from the guest).", "guest's nearest atoms' distances, Å": {"P": [2.23, 2.23, 2.71, 2.71, 2.72, 2.72], "Mo": [2.43]}, "guest's Bader charge, e": 0.65, "guest's Bader volume, Å³": 13.6, "guest's moment, μB": 0.0, "relaxation volume, Å³": 5.6, "atoms around the guest (x y z from it, Å)": "P 0.01 -1.48 1.67; P 0.01 -1.48 -1.67; Mo 0.01 2.43 0.00; P -1.65 1.42 -1.62; P -1.65 1.42 1.62; P 1.66 1.42 1.62; P 1.66 1.42 -1.62; Mo 0.01 -3.40 0.00"}, "the highest saddle, in r²SCAN": {"on a hop in which": "an atom of Mo moves 3.24 Å and the guest moves 2.97 Å", "guest's nearest atoms' distances, Å": {"P": [2.26, 2.26, 2.7, 2.7, 2.75, 2.75], "Mo": [2.45, 2.59]}, "guest's Bader charge, e": 0.46, "guest's Bader volume, Å³": 13.2, "guest's moment, μB": 0.02, "relaxation volume, Å³": 11.9, "atoms around the guest (x y z from it, Å)": "P -1.32 0.75 -1.67; P -1.31 0.75 1.68; Mo 2.16 -1.16 0.00; Mo -0.40 2.56 0.00; P 0.45 -2.09 -1.65; P 0.45 -2.09 1.65; P 2.09 0.78 -1.60; P 2.09 0.78 1.60; Mo -2.93 1.72 0.00"}, "path": {"about": "Energies here are r²SCAN's with the quicker settings, over form A, which is the lowest with the final ones. These hops can be repeated without end, and each round advances the guest by 3.24 Å along [0 1 0] on average.", "forms": {"A": {"energy, eV": 0.0, "form": "The guest lies off the sites, 1.68 Å from the nearest. Empty sites: Mo (1.7 Å from the guest), Mo (1.7 Å from the guest)."}, "B": {"energy, eV": 0.03, "form": "The guest is on a site of Mo, 0.17 Å from its centre. Empty site: Mo (3.1 Å from the guest)."}, "C": {"energy, eV": 0.32, "form": "The guest is on a site of Mo, 0.14 Å from its centre. Empty site: Mo (5.5 Å from the guest)."}, "D": {"energy, eV": 2.96, "form": "The guest is on a site of Mo, 0.69 Å from its centre. Empty or shared sites: Mo (3.3 Å from the guest), Mo (3.8 Å from the guest). An atom of Mo (2.5 Å from the guest) lies off the sites, 2.22 Å from an atom of P."}}, "hops": [{"from": "A", "to": "B", "in which": "the guest moves 1.58 Å", "top, eV": 0.22}, {"from": "B", "to": "C", "in which": "an atom of Mo moves 3.24 Å and the guest moves 2.97 Å", "top, eV": 3.74}, {"from": "C", "to": "B", "in which": "an atom of Mo moves 3.24 Å and the guest moves 2.97 Å", "top, eV": 3.74}, {"from": "B", "to": "D", "in which": "an atom of Mo moves 1.7 Å", "top, eV": 3.36}, {"from": "D", "to": "D", "in which": "the guest moves 1.18 Å", "top, eV": 3.07}, {"from": "D", "to": "B", "in which": "an atom of Mo moves 1.7 Å", "top, eV": 3.36}, {"from": "B", "to": "A", "in which": "the guest moves 1.58 Å", "top, eV": 0.22}]}, "notes_on_the_results": {"doubts": ["The final run for the highest saddle fell 0.10 eV into another electronic or magnetic state, and the atoms weren't relaxed again.", "The final run for another saddle fell 0.10 eV into another electronic or magnetic state, and the atoms weren't relaxed again."]}, "run_times": ["r²SCAN relaxation of the perfect supercell, in our DFT code (128 atoms): 72 s on 16 vCPUs (AMD EPYC).", "r²SCAN single points at the full cutoff, on the fine mesh with a search for lower electronic states, and on the coarse mesh, in our DFT code (128 atoms): 1,116 s on 16 vCPUs (Intel Xeon).", "single points in PBEsol, RPBE, optB86b-vdW, in our DFT code, 2 runs (127 to 128 atoms): 131 to 164 s each on 8 vCPUs (AMD EPYC).", "relaxations of a reference crystal or molecule in each functional, in our DFT code, 8 runs (1 to 8 atoms): 5 to 62 s each on 8 vCPUs (AMD EPYC).", "a search for forms and paths with the learned potential PET-OMat-S 1.0, which only proposes structures (127 atoms): 1,332 s on 8 vCPUs (AMD EPYC).", "a stretch of the search for the lowest path, which is many r²SCAN relaxations and elastic bands, in our DFT code, 2 runs (127 atoms): 521 to 1,282 s each on one H100.", "a search for forms and paths with the learned potential PET-MAD-S 1.6, which only proposes structures (127 atoms): 5,310 s on 8 vCPUs (AMD EPYC).", "r²SCAN single points at the full cutoff, on the fine mesh with a search for lower electronic states, and on the coarse mesh, in our DFT code, 8 runs (127 to 128 atoms): 35 to 52 s each on one H100.", "single points in PBEsol, RPBE, optB86b-vdW, in our DFT code, 2 runs (127 to 128 atoms): 11 to 102 s each on one H100.", "a search for single sites' forms with the learned potential PET-OMat-S 1.0, which only proposes structures, 2 runs (127 to 128 atoms): 67 to 412 s each on 4 vCPUs (AMD EPYC).", "r²SCAN relaxations of one site, in our DFT code, 2 runs (127 to 128 atoms): 73 to 111 s each on 8 vCPUs (AMD EPYC, AMD EPYC 9755).", "r²SCAN single points at the full cutoff, on the fine mesh with a search for lower electronic states, and on the coarse mesh, in our DFT code (127 atoms): 407 s on 32 vCPUs (AMD EPYC)."]}